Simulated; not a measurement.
{"formula": "Ba3Ag2In4", "space_group": "C2/m", "property": "Bader charges", "method": {"name": "r²SCAN, with Bader's analysis of the density", "program": "our DFT code", "known_error": "In our tests on over 100 crystals, our DFT code's and VASP's mean charges of an element differed by 0.01 e in the median, and by about 0.3 e at most, in perchlorates, where our DFT code's match a calculation with all the electrons."}, "notes": ["A Bader charge is not an oxidation state: in a salt it's usually smaller, and in an alloy it also counts how the atoms share the space.", "Our own script averages the atoms' charges, and gives any maximum of the density on a bond between two like atoms of a non-metal or metalloid to those atoms.", "Electrons between the atoms, as in an electride, count as an atom's unless the density has a maximum there."], "values": {"mean_charges_e": {"Ba": 1.21, "Ag": -0.71, "In": -0.55}, "mean_basin_volumes_Å3": {"Ba": 29.1, "Ag": 31.4, "In": 34.1}}, "structure": {"cell": {"a": 12.429, "b": 5.018, "c": 9.864, "beta": 111.31}, "sites": [["Ba", "2a", 0, 0, 0], ["Ba", "4i", 0.315, 0, 0.3558], ["Ag", "4i", 0.4075, 0, 0.7354], ["In", "4i", 0.0147, 0, 0.3552], ["In", "4i", 0.2555, 0, 0.9171]], "relaxed_in": "r²SCAN", "starting_structure": "a calculated one from the Alexandria database"}, "ground_state": {"method": "r²SCAN", "program": "our DFT code", "energy_above_hull_meV_per_atom": 41, "magnetic_order": "none"}, "run_times": {"this_property": ["Our DFT code, r²SCAN single point with Bader charges (9 atoms, 375 k-points): 19 s on 16 vCPUs (AMD EPYC)."]}}